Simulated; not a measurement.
{"formula": "C10H8N2O4Zn", "space_group": "P-1", "property": "orbital make-up of the electronic states", "method": {"name": "r²SCAN+rVV10, with Löwdin's projections of the states", "program": "our DFT code", "known_error": "In our tests on 61 crystals, our DFT code and VASP agreed within 0.05 eV on a centre and 1 point on a share nine times in ten, but another choice of orbitals often changes a share by 10 to 60% of itself, and typically moves a centre by 0.1 eV, or by 0.3 for an early metal's d and 0.7 for a metal's p."}, "notes": ["Our DFT code projects the states on free atoms' orbitals, made orthogonal by Löwdin's method, and our own script averages over energy, so counts and shares are approximate.", "A shell's centre is the mean energy of the middle 80% of its filled states, over all its element's atoms, and its marks are the means around their 10% and 90% points. Its count includes its share of the bonds, so a formally empty shell has one too.", "In our tests against measurement (in arXiv:1505.05245 and arXiv:2007.11150), r²SCAN put the d states of Zn and Cd 1.6 to 3.2 eV too high.", "Energies are from the valence-band top, and states are counted down to −12 eV, or −17 for Zn 3d. A shell may have gaps between its marks, so its centre is a mean and needn't be a level. Weight in a distant band can pull a mark far out, and the centre too.", "The shares of the highest filled and the lowest empty state are means over any states that are degenerate with them. Those within 0.3 eV can differ, since a flatter band nearby can outweigh that state.", "The rest of the states lies in shells that aren't named, such as most elements' outer s, or in no orbital, as between the atoms. Most metals' empty p shells aren't projected on, so their neighbours' counts and shares take in part of that weight.", "The remaining notes are on the crystal's structure and ground state.", "The gap in r²SCAN+rVV10 is typically 20 to 30% too narrow, by our tests."], "caution": "Some of these results are doubtful; see the notes after them.", "values": {"filled_shells": {"N 2p": {"electrons_per_atom": 2.7, "centre_eV": -6.93, "lower_mark_eV": -11.7, "upper_mark_eV": -1.4}, "H 1s": {"electrons_per_atom": 0.7, "centre_eV": -6.34, "lower_mark_eV": -10.3, "upper_mark_eV": -4.1}, "Zn 3d": {"electrons_per_atom": 10.0, "centre_eV": -4.72, "lower_mark_eV": -5.9, "upper_mark_eV": -2.9}, "C 2p": {"electrons_per_atom": 2.7, "centre_eV": -5.4, "lower_mark_eV": -10.0, "upper_mark_eV": -1.2}, "O 2p": {"electrons_per_atom": 4.7, "centre_eV": -3.89, "lower_mark_eV": -8.2, "upper_mark_eV": -0.8}}, "shares_within_0.3_eV_of_the_valence_band_top_percent": {"O 2p": 44, "C 2p": 41, "N 2p": 12, "Zn 3d": 1, "the rest": 2}, "shares_within_0.3_eV_of_the_conduction_band_bottom_percent": {"C 2p": 72, "N 2p": 16, "O 2p": 5, "H 1s": 1, "the rest": 6}, "shares_of_the_highest_filled_state_percent": {"O 2p": 45, "C 2p": 42, "N 2p": 11, "the rest": 1}, "shares_of_the_lowest_empty_state_percent": {"C 2p": 70, "N 2p": 18, "O 2p": 5, "H 1s": 1, "the rest": 6}}, "structure": {"cell": {"a": 6.223, "b": 8.763, "c": 9.093, "alpha": 84.22, "beta": 78.48, "gamma": 82.01}, "sites": [["N", "2i", 0.0161, 0.4024, 0.269], ["N", "2i", 0.4757, 0.7549, 0.1152], ["H", "2i", 0.0217, 0.1881, 0.6536], ["H", "2i", 0.1012, 0.0688, 0.1347], ["H", "2i", 0.2178, 0.2799, 0.8262], ["H", "2i", 0.2884, 0.8232, 0.4765], ["H", "2i", 0.2658, 0.0139, 0.7284], ["H", "2i", 0.3333, 0.3398, 0.5286], ["H", "2i", 0.3136, 0.476, 0.2744], ["H", "2i", 0.3913, 0.16, 0.2502], ["Zn", "2i", 0.2459, 0.5782, 0.9602], ["C", "2i", 0.0206, 0.2492, 0.5442], ["C", "2i", 0.1635, 0.6773, 0.6684], ["C", "2i", 0.1537, 0.7572, 0.5268], ["C", "2i", 0.1931, 0.334, 0.4766], ["C", "2i", 0.1863, 0.4102, 0.3378], ["C", "2i", 0.2503, 0.9948, 0.1521], ["C", "2i", 0.2781, 0.8457, 0.1001], ["C", "2i", 0.3657, 0.1982, 0.8244], ["C", "2i", 0.3951, 0.0534, 0.773], ["C", "2i", 0.4107, 0.0442, 0.2139], ["O", "2i", 0.0098, 0.4771, 0.1336], ["O", "2i", 0.1403, 0.7897, 0.0422], ["O", "2i", 0.3172, 0.6721, 0.7419], ["O", "2i", 0.4934, 0.3849, 0.9394]], "relaxed_in": "r²SCAN+rVV10", "starting_structure": "a measured one from the Crystallography Open Database"}, "ground_state": {"method": "r²SCAN+rVV10", "program": "our DFT code", "energy_above_hull_meV_per_atom": 327, "magnetic_order": "none"}, "notes_on_the_results": {"notes": ["What a shell has below the lowest energy that is counted, as in the 2s bands of N, O and F, is left out, so its count can be short. That limit may run through a band here, so the marks and centres of N 2p and H 1s may depend on it.", "The remaining notes are on the crystal's structure and ground state.", "Its volume ends 8% smaller than in the measured structure from which it began. The calculation leaves out thermal and zero-point expansion."]}, "run_times": {"this_property": ["Our DFT code, r²SCAN+rVV10 single point with density of states (50 atoms, 36 k-points, 441-point k-mesh for the density of states): 1.9 min on 16 vCPUs (AMD EPYC)."]}}